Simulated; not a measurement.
{"formula": "Sn3TeSe8", "space_group": "R-3m", "property": "point defect", "of": {"defect": "Sb on Te's site"}, "method": {"name": "r²SCAN+rVV10 supercell at one k-point, searched from several starting structures in PBEsol, corrected for its size, and set against HSE06's band edges", "program": "VASP 6.6.1, with our DFT code for the band edges and the permittivity, and pydefect 0.10.1 for the correction", "known_error": "Twenty donors' levels were 0.15 eV from measured ones on average, but the seven deeper than 0.1 eV were 0.4 off and the worst 1.4; formation energies were 0.5 eV off for Schottky and Frenkel pairs, nearly all in halides, and a like calculation of neutral oxygen vacancies was 0.8 eV off; those tests had no host whose gap r²SCAN closes."}, "notes": ["Only the nearest neighbours are listed, so longer bonds may be left out."], "caution": "Some of these results are doubtful; see the notes after them.", "values": {"host_band_gap_eV": 0.3, "stable_charges": [1, 0], "further_charges_may_be_stable": true, "transition_levels": [{"charges": "+1/0", "above_valence_band_eV": null, "below_conduction_band_eV": null}], "formation_energy_with_fermi_level_at_valence_band_top_eV": {"+1": -0.09, "0": null}, "formation_energy_with_fermi_level_in_mid_gap_eV": 0.07, "growth_for_these_energies": {"favours_the_defect": "most", "chemical_potentials_from_elements_at_0_K_eV": {"Sb": -0.73, "Te": -0.04}, "in_equilibrium_with": ["the phases into which the crystal would decompose, in its place", "solid TeSe₂ from the Materials Project", "solid SbSe₂ (structure by analogy)"]}}, "structure": {"cell": {"a": 7.705, "c": 18.905}, "sites": [["Sn", "9d", 0.5, 0, 0.5], ["Te", "3b", 0, 0, 0.5], ["Se", "6c", 0, 0, 0.2492], ["Se", "18h", 0.1618, 0.8382, 0.0815]], "relaxed_in": "r²SCAN+rVV10", "starting_structure": "a calculated one from the Alexandria database"}, "ground_state": {"method": "r²SCAN+rVV10", "program": "our DFT code", "energy_above_hull_meV_per_atom": 14, "magnetic_order": "none"}, "notes_on_the_results": {"notes": ["Charges from +1 to −1 were calculated, in a supercell of 48 atoms whose images lie 10.9 Å apart. There, at one mean-value k-point, away from Γ, VASP relaxed seven defect structures with PBEsol, and then, with r²SCAN+rVV10, the best at each charge that the defect held. A relaxation stops, often at its first step in the second functional, once it is predicted to gain under 4 meV more in the first or 8 meV in the second, and that gain is counted. One that runs out of steps may have up to 50 meV left. The size correction (after Kumagai and Oba) uses a static permittivity of 7 to 35 by axis, from our DFT code's perturbation theory with r²SCAN. That functional gives this crystal next to no gap, so the permittivity is a rough one, from a coarse k-mesh that avoids the points of high symmetry.", "Aligned by the mean electrostatic potential, HSE06's valence-band top lies 0.13 eV below r²SCAN+rVV10's, and its conduction-band bottom 0.17 eV above r²SCAN+rVV10's, whose gap is 0.01 eV with the supercell's settings. Since its bands meet or nearly do, r²SCAN+rVV10's edges needn't be the same states as HSE06's, so whatever rests on them is rough. Spin–orbit coupling is left out, and may narrow that gap by up to a few tenths of an eV. Unless it is said below, a deep level stays put while those edges move, so its depth changes by that edge's shift.", "The level (+1/0) isn't settled: at a charge of 0, not every starting structure settled in the search for a distortion that traps its electron. It isn't known whether the defect can turn negative.", "At a charge of +1, it has 6 Se at 2.70 Å, where Te had 6 Se at 2.80 Å.", "These energies put the crystal 14 meV per atom above its competing phases of other formulas, which is within the functional's error, so it is taken as level with them, which narrows the chemical potentials' range or fixes them.", "These further numbers aren't settled. By r²SCAN+rVV10's own states, at +1, 0 and −1, (+1/0) lies 0.00 eV inside the conduction band.", "These numbers aren't settled, and are only for information. With the Fermi level at the valence-band top, the formation energy came out at 0.21 eV or less at a charge of 0 and 0.72 eV at −1. A bound isn't a run's energy, but that of the next charge with a weakly bound carrier added.", "With the Fermi level less than 0.09 eV above the valence-band top its energy is below zero, so it would form until it had pushed the Fermi level back.", "The remaining notes are on the crystal's structure and ground state.", "The crystal's relaxation began in space group C2/m with 12 atoms in the primitive cell, and ended within 0.03 Å of the higher symmetry of space group R-3m.", "The ground state's bands, in r²SCAN+rVV10, touch or overlap only slightly, and that functional can close a real gap."]}, "run_times": {"this_property": ["Our DFT code, r²SCAN single point, 2 runs (12 atoms): 13 s (3×3×3 k-mesh) and 33 s (5×5×5 k-mesh) on 4 vCPUs (Intel Xeon).", "Our DFT code, r²SCAN single point (12 atoms, 300 k-points): 24 s on 16 vCPUs (Intel Xeon).", "Our DFT code, r²SCAN single point with band energies, 3 runs (12 atoms, 5×5×5 k-mesh): from 11 s (bands at 30 k-points) to 26 s (bands at 240 k-points) on 16 vCPUs (Intel Xeon), summing to 50 s.", "Our DFT code, r²SCAN single point with band energies (12 atoms, 4×4×4 k-mesh, bands at 4 k-points): 20 s on 4 vCPUs (Intel Xeon).", "Our DFT code, HSE06 single point with band energies (12 atoms, 48 k-points, bands at 2 k-points): 3.5 min on 16 vCPUs (Intel Xeon).", "Our DFT code, r²SCAN DFPT permittivity and Born charges with their ground state (12 atoms, 3×3×3 k-mesh): 4.4 min on 16 vCPUs (Intel Xeon).", "Our DFT code, r²SCAN DFPT Γ-point phonons with their ground state (12 atoms, 3×3×3 k-mesh): 14 min on 16 vCPUs (Intel Xeon).", "pydefect, finite-size charge corrections, 7 runs: 2 to 4 s each on 4 vCPUs (Intel Xeon), summing to 16 s.", "Its runs, timed or not, include those on the perfect crystal, and any on an element, but not those behind its hull of competing phases."]}}